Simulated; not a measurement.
{"formula": "NbMn4Ni15", "space_group": "P4/mmm", "property": "magnetic ground state among collinear orders", "method": {"name": "r²SCAN", "program": "dft", "known_error": "On metals of V to Ni other than oxides and halides in our tests, it told rightly whether a magnet has a net moment or is an antiferromagnet in 82 of 96, made strong magnets' net moments 14% too large on average, and gave moments to 13 of 22 that have no magnetic order. Its competing phases and elements may have used any of our builds. Put on one zero, their energies agreed within 0.13 meV per atom in nine of ten, but about one magnetic run in fifty ended in another state."}, "notes": ["The moments are spins alone, and a site's is that within a sphere whose radius is about 0.4 of its atom's shortest bond.", "A label such as Mn1 counts that element's sites, in the structure's order.", "Moments that are too large can reverse the polarisation's sign, as they do in iron.", "In our tests r²SCAN made most magnetic metals' net moments too large, a few by over half. A weak moment can be several times too large, and even a large one may not be real."], "caution": "Some of these results are doubtful; see the notes after them.", "structure": {"cell": {"a": 3.576, "c": 17.782}, "sites": [["Nb", "1a", 0, 0, 0], ["Mn", "2g", 0, 0, 0.205], ["Mn", "2g", 0, 0, 0.4014], ["Ni", "1c", 0.5, 0.5, 0], ["Ni", "2e", 0, 0.5, 0.5], ["Ni", "2h", 0.5, 0.5, 0.2018], ["Ni", "2h", 0.5, 0.5, 0.4009], ["Ni", "4i", 0, 0.5, 0.1027], ["Ni", "4i", 0, 0.5, 0.3023]], "relaxed_in": "r²SCAN", "starting_structure": "a calculated one from the Alexandria database"}, "values": {"magnetic_order": "ferromagnetic", "kind_of_order_is_decided_in_this_method": false, "net_moment_μB_per_formula_unit": 21.96, "magnetisation_T": 1.13, "site_moments_μB": {"Nb": -0.07, "Mn1": 3.64, "Mn2": 3.54, "Ni2": 0.74, "Ni3": 0.66, "Ni4": 0.75, "Ni5": 0.29, "Ni6": 0.75}, "spin_polarisation_at_fermi_level_percent": -36, "list_of_orders": [{"order": "parallel spins", "energy_meV_per_magnetic_atom": 0}, {"order": "spins opposed in none of the Mn1–Mn2 pairs at 3.49 Å, none of the Mn2–Mn2 pairs at 3.51 Å, none of the Mn1–Mn1 pairs at 3.58 Å and all at 7.29 Å", "energy_meV_per_magnetic_atom": 0.5}, {"order": "spins opposed in half of the Mn1–Mn2 pairs at 3.49 Å, none of the Mn2–Mn2 pairs at 3.51 Å, none of the Mn1–Mn1 pairs at 3.58 Å and all at 7.29 Å", "energy_meV_per_magnetic_atom": 28}, {"order": "spins opposed in all of the Mn1–Mn2 pairs at 3.49 Å, none of the Mn2–Mn2 pairs at 3.51 Å, none of the Mn1–Mn1 pairs at 3.58 Å and none at 7.29 Å", "energy_meV_per_magnetic_atom": 56}]}, "ground_state": {"method": "r²SCAN", "program": "dft", "energy_above_hull_meV_per_atom": 9}, "notes_on_the_results": {"notes": ["By their coarse meshes of k-points, the list's energies can be several meV off.", "The polarisation is averaged over about 0.1 eV, and is negative since it favours the minority spin.", "The magnetic order is undecided, since the lowest states are too close to rank with confidence. One of them has opposed spins and no net moment, and the values are for another.", "This is the lowest state found from 28 collinear starts. The list's distances and energies, per magnetic atom, are from rougher runs with fewer k-points, on the structure relaxed from parallel spins. With the full k-points, and relaxed only where that promised a gain, the best other state lies 0.4 meV per magnetic atom higher. The list leaves out further states, from +31 up. The atoms that count as magnetic here are all of the Mn and 2/3 of the Ni."]}}